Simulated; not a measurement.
{"formula": "Hg3CdTe4", "space_group": "Pmn2_1", "property": "phonon spectrum", "method": {"name": "harmonic phonons by finite displacements in r²SCAN+rVV10", "program": "The DFT code for the forces and phonopy 4.13 for the dynamical matrices, with our own scripts for the force constants, their interpolation and the sums", "known_error": "In our tests on crystals that r²SCAN makes metals without moments, the entropy at 298 K was typically 2% from the measured one and at worst 13% too low (13 crystals), the highest optical frequency at Γ, without any longitudinal shift, typically 4% and at worst 14% (14), and the zone's boundary wasn't tested. Those tests had phonopy's usual interpolation, and not this one, which hasn't been tested against measurement. It's least sure for the softest sound waves, which it can make too stiff or too soft, and so for the displacements, above all in layers, chains or molecules."}, "notes": ["The force constants are from frozen waves at 8 distinct wavevectors, on a superlattice that is at least 15 Å across. The softest waves were calculated again with more k-points.", "The electrons are smeared by 0.15 eV, which weakens any anomaly that comes from the Fermi surface.", "The sums over the modes are given whether or not the crystal survives to each temperature, and leave out anharmonicity, thermal expansion and the electrons' part.", "The k-points can move a metal's low modes far: in our tests a denser mesh raised one by half in one metal, and made a large imaginary one real in another.", "An instability that the Fermi surface causes between the calculated wavevectors could be missed, as could a weak one to a uniform strain.", "The Debye temperature is that of a Debye spectrum with the same mean frequency, and can lie far from the usual one, which rests on the sound waves.", "Wavevectors q are in the reciprocal axes of the conventional cell.", "The values leave out spin–orbit coupling."], "caution": "Some of these results are doubtful; see the notes after them.", "structure": {"cell": {"a": 9.207, "b": 7.975, "c": 7.572}, "sites": [["Hg", "2a", 0, 0.1663, 0], ["Hg", "4b", 0.25, 0.3329, 0.4989], ["Cd", "2a", 0, 0.8333, 0.5008], ["Te", "2a", 0, 0.1663, 0.626], ["Te", "2a", 0, 0.8331, 0.1271], ["Te", "4b", 0.2499, 0.6665, 0.6253]], "relaxed_in": "r²SCAN+rVV10", "starting_structure": "a calculated one from the Alexandria database"}, "values": {"has_imaginary_modes": false, "highest_frequency_cm-1": 154, "optical_frequencies_at_gamma_cm-1": [13, 16, 16, 17, 23, 23, 23, 24, 26, 29, 31, 32, 35, 35, 72, 77, 80, 87, 89, 89, 92, 116, 116, 116, 118, 119, 120, 122, 123, 124, 125, 128, 129, 131, 132, 138, 138, 138, 139, 145, 146, 146, 149, 151, 152], "frequencies_at_zone_boundary_cm-1": {"q = (0, 1/2, 0)": [9, 15, 16, 17, 18, 18, 19, 20, 21, 21, 26, 27, 29, 29, 33, 36, 52, 58, 78, 81, 86, 87, 92, 92, 118, 118, 119, 122, 122, 124, 124, 124, 125, 126, 128, 129, 132, 132, 133, 136, 138, 139, 144, 147, 148, 150, 152, 153], "q = (1/2, 0, 1/2)": [15, 15, 19, 19, 23, 23, 24, 24, 25, 25, 28, 28, 32, 32, 35, 35, 66, 66, 73, 73, 90, 90, 90, 90, 120, 120, 123, 123, 125, 125, 126, 126, 126, 126, 129, 129, 132, 132, 135, 135, 137, 137, 145, 145, 148, 148, 151, 151], "q = (0, 0, 1/2)": [16, 16, 16, 16, 18, 18, 18, 18, 21, 21, 24, 24, 29, 29, 33, 33, 62, 62, 86, 86, 88, 88, 90, 90, 117, 117, 119, 119, 124, 124, 126, 126, 129, 129, 129, 129, 132, 132, 136, 136, 136, 136, 144, 144, 148, 148, 150, 150], "q = (0, 1/2, 1/2)": [16, 16, 18, 18, 19, 19, 21, 21, 22, 22, 27, 27, 27, 27, 32, 32, 70, 70, 77, 77, 90, 90, 91, 91, 120, 120, 124, 124, 125, 125, 126, 126, 127, 127, 130, 130, 132, 132, 134, 134, 135, 135, 144, 144, 146, 146, 150, 150], "q = (1/2, 1/2, 0)": [18, 18, 21, 21, 23, 23, 24, 24, 24, 24, 28, 28, 33, 33, 34, 34, 61, 61, 69, 69, 89, 89, 89, 89, 119, 119, 121, 121, 122, 122, 125, 125, 126, 126, 129, 129, 131, 131, 135, 135, 139, 139, 147, 147, 149, 149, 152, 152], "q = (1/2, 0, 0)": [18, 18, 19, 19, 20, 20, 24, 24, 26, 26, 29, 29, 33, 33, 36, 36, 48, 48, 81, 81, 84, 84, 88, 88, 118, 118, 120, 120, 121, 121, 124, 124, 126, 126, 129, 129, 135, 135, 137, 137, 140, 140, 147, 147, 148, 148, 153, 153], "q = (1/2, 1/2, 1/2)": [20, 20, 21, 21, 21, 21, 24, 24, 24, 24, 29, 29, 32, 32, 32, 32, 75, 75, 82, 82, 82, 82, 84, 84, 122, 122, 123, 123, 125, 125, 126, 126, 129, 129, 130, 130, 133, 133, 134, 134, 135, 135, 145, 145, 147, 147, 150, 150]}, "dispersion_cm-1": {"(ζ, 0, 0)": {"ζ = 0": [0, 0, 0, 13, 16, 16, 17, 23, 23, 23, 24, 26, 29, 31, 32, 35, 35, 72, 77, 80, 87, 89, 89, 92, 116, 116, 116, 118, 119, 120, 122, 123, 124, 125, 128, 129, 131, 132, 138, 138, 138, 139, 145, 146, 147, 149, 151, 152], "ζ = 1/4*": [10, 11, 16, 17, 19, 22, 23, 24, 24, 25, 26, 27, 30, 31, 33, 35, 35, 63, 79, 83, 86, 86, 88, 91, 116, 117, 120, 121, 121, 122, 122, 122, 123, 126, 127, 129, 132, 134, 136, 137, 140, 141, 145, 146, 147, 149, 151, 153], "ζ = 1/2": [18, 18, 19, 19, 20, 20, 24, 24, 26, 26, 29, 29, 33, 33, 36, 36, 48, 48, 81, 81, 84, 84, 88, 88, 118, 118, 120, 120, 121, 121, 124, 124, 126, 126, 129, 129, 135, 135, 137, 137, 140, 140, 147, 147, 148, 148, 153, 153]}, "(0, ζ, 0)": {"ζ = 0": [0, 0, 0, 13, 16, 16, 17, 23, 23, 23, 24, 26, 29, 31, 32, 35, 35, 72, 77, 80, 87, 89, 89, 92, 116, 116, 116, 118, 119, 120, 122, 123, 124, 125, 128, 129, 131, 132, 138, 138, 138, 139, 145, 146, 147, 149, 151, 152], "ζ = 1/4*": [11, 11, 14, 16, 18, 21, 21, 22, 22, 23, 26, 27, 29, 30, 31, 32, 36, 70, 77, 79, 85, 90, 91, 92, 117, 117, 119, 121, 121, 122, 122, 123, 125, 126, 127, 129, 131, 133, 136, 136, 138, 139, 144, 147, 147, 149, 151, 152], "ζ = 1/2": [9, 15, 16, 17, 18, 18, 19, 20, 21, 21, 26, 27, 29, 29, 33, 36, 52, 58, 78, 81, 86, 87, 92, 92, 118, 118, 119, 122, 122, 124, 124, 124, 125, 126, 128, 129, 132, 132, 133, 136, 138, 139, 144, 147, 148, 150, 152, 153]}, "(0, 0, ζ)": {"ζ = 0": [0, 0, 0, 13, 16, 16, 17, 23, 23, 23, 24, 26, 29, 31, 32, 35, 35, 72, 77, 80, 87, 89, 89, 92, 116, 116, 116, 118, 119, 120, 122, 123, 124, 125, 128, 129, 131, 132, 138, 138, 138, 139, 145, 146, 147, 149, 151, 152], "ζ = 1/4*": [11, 12, 16, 17, 17, 18, 21, 21, 21, 22, 26, 28, 29, 30, 32, 34, 35, 75, 81, 83, 85, 89, 90, 92, 117, 117, 118, 119, 121, 122, 124, 125, 126, 128, 128, 129, 131, 132, 137, 137, 137, 138, 144, 145, 148, 148, 149, 151], "ζ = 1/2": [16, 16, 16, 16, 18, 18, 18, 18, 21, 21, 24, 24, 29, 29, 33, 33, 62, 62, 86, 86, 88, 88, 90, 90, 117, 117, 119, 119, 124, 124, 126, 126, 129, 129, 129, 129, 132, 132, 136, 136, 136, 136, 144, 144, 148, 148, 150, 150]}}, "density_of_states": {"bin_width_cm-1": 10, "percent_of_modes": [0, 9, 18, 7, 0, 1, 2, 3, 7, 3, 0, 3, 21, 13, 10, 3]}, "mean_frequency_cm-1": 88, "mean_frequency_by_element_cm-1": {"Hg": 58, "Cd": 93, "Te": 108}, "debye_temperature_of_the_mean_frequency_K": 168, "widest_gap_cm-1": 23, "branch_groups": [{"branches": 24, "range_cm-1": [0, 93], "kinetic_energy_percent": {"Hg": 60, "Te": 26, "Cd": 14}}, {"branches": 24, "range_cm-1": [116, 154], "kinetic_energy_percent": {"Te": 74, "Hg": 15, "Cd": 11}}], "zero_point_energy_meV_per_atom": 16.3, "vibrational_free_energy_meV_per_atom": {"50 K": 13, "100 K": 2, "200 K": -36, "298 K": -85, "600 K": -281, "1000 K": -601}, "vibrational_entropy_J_per_K_mol_atoms": {"50 K": 14.8, "100 K": 27.6, "200 K": 43.4, "298 K": 53.1, "600 K": 70.3, "1000 K": 83.0}, "isochoric_heat_capacity_J_per_K_mol_atoms": {"50 K": 14.9, "100 K": 21.2, "200 K": 23.9, "298 K": 24.5, "600 K": 24.8, "1000 K": 24.9}, "isochoric_specific_heat_at_298_K_J_per_g_K": 0.16, "mean_on_site_force_constant_N_per_m": {"Hg": 61, "Cd": 74, "Te": 102}, "rms_displacement_along_one_axis_at_298_K_Å": {"Hg": 0.214, "Cd": 0.173, "Te": 0.157}, "rms_displacement_along_one_axis_at_0_K_Å": {"Hg": 0.05, "Cd": 0.051, "Te": 0.044}, "rms_displacement_by_axis_at_298_K_Å": {"Hg": {"a": 0.214, "b": 0.215, "c": 0.212}, "Cd": {"a": 0.175, "b": 0.174, "c": 0.171}, "Te": {"a": 0.159, "b": 0.158, "c": 0.153}}}, "ground_state": {"method": "r²SCAN+rVV10", "program": "dft", "energy_above_hull_meV_per_atom": 10, "magnetic_order": "none"}, "notes_on_the_results": {"notes": ["For the interpolation, each force constant is shared among its pair's periodic images, with weights that fall as the seventh power of their distance, and the shares are then adjusted to meet Born and Huang's conditions of rotational invariance and zero stress. That leaves the modes at the superlattice's own wavevectors as they were calculated.", "The zone's boundary is listed only where a wave doubles the cell. The softest mode there has 78% of its kinetic energy on Hg and 22% on Te. Hg moves furthest.", "It's calculated as a metal, without LO–TO splitting, so if the real crystal has a gap, the top of each band of modes may be too low.", "The dispersion's lines are in the reciprocal axes of the conventional cell, and run from Γ up to the wave that doubles the primitive cell. A point with * is interpolated, which is least sure for the lowest branches, and can make a real mode imaginary, or an imaginary one real.", "The remaining notes are on the crystal's structure and ground state.", "Another structure of this formula, one from the Materials Project in space group P-43m, lies 6 meV per atom below the crystal.", "The ground state's bands, in r²SCAN+rVV10, touch or overlap only slightly, and that functional can close a real gap."]}, "run_times": {"this_property": ["r²SCAN+rVV10 single point, 174 runs: from 38 s (16 atoms, 96 k-points) to 12 min (32 atoms, 96 k-points) on 16 vCPUs, summing to 8.8 h.", "phonopy, phonon spectrum and thermal properties from given force constants (16 atoms): 2 s on 4 vCPUs (AMD EPYC).", "phonopy, phonon spectrum and thermal properties from given force constants (16 atoms): 2 s on 1 vCPU (Intel Xeon).", "phonopy, phonon density of states from given force constants (16 atoms): 1 s on 1 vCPU (Intel Xeon).", "phonopy, phonon dispersion from given force constants (16 atoms): 1 s on 1 vCPU (Intel Xeon).", "Together these used 142 vCPU-hours."]}}